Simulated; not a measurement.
{"formula": "CaCoF5", "space_group": "C2/c", "property": "lattice thermal conductivity", "of": {"temperature_K": 300}, "method": {"name": "the phonons' Boltzmann equation with three-phonon, four-phonon and isotope scattering but none by spins, and wave-like tunnelling between branches, on forces from r²SCAN+U", "program": "The DFT code, phono3py 4.13 and FourPhonon 1.3, with our own scripts for the force constants", "known_error": "In our tests near 300 K, some in PBEsol, crystals that were too anharmonic for this method or had imaginary modes came out at 0.3 to 4 times the measured value."}, "notes": ["The crystal is taken as perfectly ordered, and any mixing of its elements on one kind of site, as in a solid solution, would usually lower the conductivity, and greatly if their masses differ widely.", "An element's sites are numbered in the order in which the structure lists them.", "Wavevectors q are in the reciprocal axes of the conventional cell.", "The remaining notes are on the crystal's structure and ground state.", "In our tests on five chlorides and bromides, the gap in r²SCAN with a U was up to 1.5 eV too narrow. We have tested no fluoride, whose gap may be several eV too narrow.", "r²SCAN+U can choose the wrong magnetic order, or give one to a crystal that really has none."], "caution": "Some of these results are doubtful; see the notes after them.", "structure": {"cell": {"a": 8.965, "b": 6.466, "c": 7.583, "beta": 115.08}, "sites": [["Ca", "4e", 0, 0.4538, 0.25], ["Co", "4a", 0, 0, 0], ["F", "4e", 0, 0.0823, 0.25], ["F", "8f", 0.0125, 0.2984, 0.9704], ["F", "8f", 0.2244, 0.0206, 0.6161]], "relaxed_in": "r²SCAN+U (U = 2.3 eV on Co)", "starting_structure": "a calculated one from the Materials Project"}, "values": {"conductivity_W_per_m_K": null}, "ground_state": {"method": "r²SCAN+U", "program": "dft", "energy_above_hull_meV_per_atom": 0, "magnetic_order": "antiferromagnetic"}, "notes_on_the_results": {"notes": ["The conductivity isn't settled, since at 300 K the calculated widths of its phonons are on average 8.6% of their frequencies, and we trust this perturbation theory only up to 8%. Without four-phonon scattering, whose calculated rates are unsure once they are so high, the mean width would be 4.5%. The fitted force constants give no imaginary phonon.", "The solution itself came to 1.84 W/(m K), as a mean over directions. That and the figures below may be far off, and count as no values. In our tests, crystals that were too anharmonic mostly came out at 0.4 to 0.9 times their measured conductivities, but CuI at 4 times. The force constants were fitted to the forces in 50 randomly displaced supercells, with Born charges found by perturbation theory with PBEsol+U, on the crystal as relaxed in that, with a U of 3.32 eV on Co.", "By direction, the solution came to 2.05 W/(m K) along a, 1.50 along b and 1.95 along c.", "The forces are those of the antiferromagnetic state that was calculated, at 0 K. Its spins or orbitals then have less symmetry than the crystal, so the fit averages the force constants over their domains, and misses the harmonic forces by 0.5%. Heat that the spins carry is left out, and so is their scattering of phonons. That scattering would lower the lattice's part, above all where the spins are disordered. In our test at 300 K, MnF₂, MnO and MnTe, and NiO and Fe₂O₃ with a U, came out at 0.7 to 1.4 times their measured conductivities, but Cr₂O₃ at 3.4 times.", "The heat capacity is 2.47 MJ/(m³ K). In displacements as large as classical thermal motion's, the cubic forces are 21% of the harmonic ones. The strongest bonds set that figure, which says little of a loosely held atom. Over all the modes, most of which carry little heat, the phonons' widths are on average 8.6% of their frequencies, and would be 4.5% without four-phonon scattering. Four-phonon collisions make 32% of the scattering of those that carry the heat.", "Half of the heat is carried by phonons below 108 cm⁻¹, and nine tenths below 355, in a spectrum that reaches 684. Half is carried by free paths of over 1.4 nm, in modes that hold 8.4% of the heat capacity. Half is carried by phonons that are faster than 2.4 km/s, and half by those that live longer than 0.57 ps. These medians follow whichever modes still carry the heat, so more scattering can raise them.", "By frequency, in steps of 50 cm⁻¹ from zero, the shares of the heat are 22, 25, 12, 7, 13, 7, 5, 3, 2 and 2%, with 4% above 500. By branch, counted from the lowest at each wavevector, the first 6 carry 11, 14, 7, 5, 6 and 6%, and the other 36 together 50%.", "These are the 8 modes with the largest shares of the heat on this mesh of 630 wavevectors, each with its number of equivalent wavevectors, its frequency, speed and lifetime, and their joint share: branch 2 at q = (0, 0, 1/7), ×2, 27 cm⁻¹, 7.2 km/s, 9.4 ps, 5.1%; branch 1 at q = (1/5, 0, 0), ×2, 15 cm⁻¹, 1.8 km/s, 33 ps, 1.3%; branch 1 at q = (1/5, 0, −2/7), ×2, 30 cm⁻¹, 5.3 km/s, 5.4 ps, 1.2%; branch 3 at q = (2/5, 1/9, 0), ×4, 49 cm⁻¹, 4.7 km/s, 2.9 ps, 0.9%; branch 1 at q = (0, 1/9, 1/7), ×4, 28 cm⁻¹, 6.5 km/s, 1.1 ps, 0.8%; branch 4 at q = (0, 1/9, 0), ×2, 38 cm⁻¹, 6.3 km/s, 2.5 ps, 0.8%; branch 1 at q = (1/5, 1/3, −2/7), ×4, 43 cm⁻¹, 3.7 km/s, 3.5 ps, 0.6%; branch 2 at q = (0, 1/9, 1/7), ×4, 32 cm⁻¹, 3.5 km/s, 2.9 ps, 0.6%. The modes nearest Γ also stand for the longer waves that the mesh misses, so their shares, and those of the lowest frequencies, depend on the mesh. The four-phonon rates are sampled at random, so the lifetime and share of a mode that is scattered mostly that way can be far off.", "It would be 57% higher without four-phonon scattering, the same with one isotope of each element, and 2% lower by relaxation times, which treat every collision as resisting the flow. Tunnelling between modes gives 36% of it, or 0.67 W/(m K), which is left out of the shares of the heat above. Our own correction for the longest sound waves, which phono3py's mesh samples poorly, gives 4% of the conductivity. In grains of 100 nm, whose walls scatter every phonon, it is 1.78 W/(m K), or 97% as much. That includes 0.67 W/(m K) of tunnelling, which was calculated again with the walls' scattering added to the modes' widths. Of the heat in those grains, tunnelling aside, half is carried below 114 cm⁻¹ and nine tenths below 362, and the lowest three branches carry 29%. With tunnelling, the conductivity within such a grain is 1.93 W/(m K) along a, 1.47 along b and 1.92 along c. Tunnelling isn't calculated again for the mean values without four-phonon scattering and with one isotope of each element, but is held at 0.67 W/(m K).", "By the fitted force constants, the lowest optical mode at Γ is 34 cm⁻¹, with 100% of its kinetic energy on F (55% on F3 and 28% on F2); and the lowest mode of the waves that double the cell, at q = (1/2, 1/2, 0), is 12 cm⁻¹, with 100% of its kinetic energy on F (58% on F3 and 30% on F1). Under 40 cm⁻¹ the fit can be off by tens of cm⁻¹, and can hide a weak instability. A mode can be low because its atoms are heavy, so these shares needn't show which atom is held most loosely.", "At 300 K its phonons are strongly damped. Heat then also shifts their frequencies, which is left out, and can change the value by a third or more.", "Its harmonic spectrum, by frozen waves, leaves it unsettled whether any mode is imaginary. The lowest came out at 8i cm⁻¹ at q = (1/2, 1/2, 0)."]}, "run_times": {"this_property": ["Drawing of randomly displaced supercells: 2 s on 4 vCPUs (AMD EPYC).", "r²SCAN+U single point, 54 runs (spin-polarised): from 28 s (140 atoms, 1 k-point) to 3.0 min (140 atoms, 6 k-points) on 16 vCPUs (AMD EPYC), summing to 57 min.", "PBEsol+U single point, 3 runs (28 atoms, spin-polarised): from 10 s (24 k-points) to 35 s (120 k-points) on 16 vCPUs (AMD EPYC), summing to 56 s.", "PBEsol+U search for the lowest filling of the orbitals (28 atoms, 8 k-points, spin-polarised, light settings): 16 s on 4 vCPUs (AMD EPYC).", "PBEsol+U relaxation (28 atoms, 24 k-points, spin-polarised, 5 steps): 16 s on 16 vCPUs (AMD EPYC).", "PBEsol+U single point with band energies, 2 runs (28 atoms, 120 k-points, spin-polarised): 38 s (bands at 47 k-points) and 51 s (bands at 108 k-points) on 16 vCPUs (AMD EPYC).", "PBEsol+U DFPT permittivity and Born charges with their ground state (28 atoms, 48 k-points, further k-points of its own for the field's response, spin-polarised): 2.2 min on 16 vCPUs (AMD EPYC).", "phono3py and FourPhonon, phonon Boltzmann transport with three-phonon scattering and randomly sampled four-phonon processes, after a fit of force constants to given forces (14 atoms, 630 three-phonon q-points): 8.1 min on 16 vCPUs (AMD EPYC).", "Together these used 19 vCPU-hours."]}}